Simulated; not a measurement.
{"formula": "SiTe", "space_group": "Cm", "property": "Seebeck coefficient against doping and temperature", "of": {"carriers": "holes"}, "method": {"name": "Boltzmann equation at a constant relaxation time, on r²SCAN's bands with spin–orbit coupling and without rVV10", "program": "The DFT code and BoltzTraP2 26.3.1", "known_error": "In our tests on 18 doped crystals with gaps under 1 eV in r²SCAN, it missed 76 measured coefficients by 24 μV/K in the median, and nine in ten by under 100."}, "notes": ["The undoped values hang on the gap, and the coefficient above all on the assumption that electrons and holes have the same relaxation time. At 300 K they hold only for a perfect crystal, since a real one's defects can outnumber so few carriers.", "Each mass is that of one parabolic band with as many holes and the same conductivity or Seebeck coefficient. Those are of the holes alone, and count the undoped crystal's own among them.", "While one sign of carrier conducts, the coefficient depends on how the relaxation time changes with energy, and not on its length. The second set of values has scattering in proportion to the density of states, which in doped crystals missed measurements by more, nearly always falling short, and sometimes had the wrong sign.", "The highest power factor is sought among the dopings of 10¹⁷ to 10²¹ per cm³ that give the coefficient the carriers' own sign, and leave the Fermi level within 0.5 eV of the gap.", "Doping only moves the Fermi level in the static crystal's bands, which is crude at 10²¹ per cm³. Phonon drag and polarons are left out, and whether the crystal can be so doped or so heated isn't calculated.", "The remaining notes are on the crystal's structure and ground state.", "Without spin–orbit coupling, a narrow gap in r²SCAN+rVV10 of a compound of Sb, Te, Hg or Tl can be too wide as well as too narrow."], "caution": "Some of these results are doubtful; see the notes after them.", "values": {"net_doping_per_cm3": [1e+18, 1e+19, 1e+20, 1e+21], "seebeck_coefficient_microvolt_per_K": {"300 K": [549, 351, 163, 42], "600 K": [508, 435, 243, 88], "900 K": [-33, 300, 291, 122]}, "seebeck_coefficient_with_scattering_by_density_of_states_microvolt_per_K": {"300 K": [506, 308, 121, 44], "600 K": [381, 387, 198, 71], "900 K": [-105, 214, 249, 98]}, "seebeck_coefficient_by_axis_microvolt_per_K": {"best conducting": {"300 K": [544, 346, 158, 39], "600 K": [512, 428, 236, 88], "900 K": [-25, 304, 288, 125]}, "second": {"300 K": [571, 374, 186, 55], "600 K": [508, 463, 270, 93], "900 K": [-8, 316, 306, 116]}, "third": {"300 K": [556, 358, 164, 25], "600 K": [447, 422, 228, 62], "900 K": [-238, 160, 266, 98]}}, "conductivity_over_relaxation_time_1e18_per_ohm_m_s": {"300 K": [0.056, 0.55, 5.3, 32], "600 K": [0.053, 0.45, 4.3, 32], "900 K": [0.39, 0.54, 3.8, 32]}, "conductivity_over_relaxation_time_by_axis_1e18_per_ohm_m_s": {"best conducting": {"300 K": [0.13, 1.3, 12, 68], "600 K": [0.12, 1.0, 9.8, 70], "900 K": [0.86, 1.2, 8.5, 70]}, "second": {"300 K": [0.026, 0.26, 2.6, 25], "600 K": [0.031, 0.26, 2.6, 25], "900 K": [0.25, 0.35, 2.5, 23]}, "third": {"300 K": [0.0071, 0.071, 0.7, 3.5], "600 K": [0.0069, 0.057, 0.54, 3.3], "900 K": [0.066, 0.071, 0.44, 3.1]}}, "undoped_seebeck_coefficient_microvolt_per_K": {"300 K": -94, "600 K": -102, "900 K": -87}, "undoped_seebeck_coefficient_with_scattering_by_density_of_states_microvolt_per_K": {"300 K": -662, "600 K": -265, "900 K": -146}, "undoped_seebeck_coefficient_by_axis_microvolt_per_K": {"best conducting": {"300 K": -15, "600 K": -82, "900 K": -80}, "second": {"300 K": -301, "600 K": -134, "900 K": -61}, "third": {"300 K": -377, "600 K": -242, "900 K": -285}}, "undoped_conductivity_over_relaxation_time_1e18_per_ohm_m_s": {"300 K": 2.5e-05, "600 K": 0.029, "900 K": 0.4}, "undoped_conductivity_over_relaxation_time_by_axis_1e18_per_ohm_m_s": {"best conducting": {"300 K": 5.5e-05, "600 K": 0.064, "900 K": 0.87}, "second": {"300 K": 1.5e-05, "600 K": 0.019, "900 K": 0.26}, "third": {"300 K": 4.3e-06, "600 K": 0.0047, "900 K": 0.069}}, "undoped_carriers_of_each_sign_per_cm3": {"300 K": 200000000000000.0, "600 K": 2.7e+17, "900 K": 4.2e+18}, "fermi_level_below_the_valence_band_top_eV": {"300 K": [-0.1, -0.04, 0.03, 0.19], "600 K": [-0.26, -0.14, -0.02, 0.18], "900 K": [-0.32, -0.26, -0.08, 0.17]}, "conductivity_mass_in_electron_masses": {"300 K": [0.51, 0.51, 0.54, 0.88], "600 K": [0.62, 0.63, 0.65, 0.87], "900 K": [0.72, 0.72, 0.74, 0.88]}, "seebeck_mass_in_electron_masses": {"300 K": [1.5, 1.5, 1.5, 1.4], "600 K": [1.5, 1.5, 1.5, 1.6], "900 K": [1.5, 1.5, 1.5, 1.5]}, "highest_power_factor_over_relaxation_time_1e10_W_per_m_K2_s": {"300 K": 14, "600 K": 30, "900 K": 49}, "doping_at_that_power_factor_per_cm3": {"300 K": 1e+20, "600 K": 3e+20, "900 K": 6e+20}, "seebeck_coefficient_at_that_power_factor_microvolt_per_K": {"300 K": 158, "600 K": 161, "900 K": 152}, "gap_of_these_bands_eV": 0.61}, "structure": {"cell": {"a": 4.872, "b": 13.994, "c": 4.088, "beta": 118.09}, "sites": [["Si", "2a", 0, 0, 0], ["Si", "2a", 0.2804, 0, 0.6528], ["Te", "4b", 0.1362, 0.3577, 0.7643]], "relaxed_in": "r²SCAN+rVV10", "starting_structure": "a calculated one from the Alexandria database"}, "ground_state": {"method": "r²SCAN+rVV10", "program": "dft", "energy_above_hull_meV_per_atom": 113, "magnetic_order": "none"}, "notes_on_the_results": {"notes": ["The undoped crystal's own electrons and holes change the coefficient by 10 μV/K or more up to 10¹⁸ per cm³ at 600 K and up to 10¹⁹ at 900 K, and the second set's often at heavier doping and lower temperature too. Those values, of which some even have their sign reversed, hang on the gap, and on giving electrons and holes the same relaxation time. r²SCAN usually makes a gap too narrow. HSE06 gives these bands a gap of 0.92 eV.", "The bands have a gap of 0.61 eV, against a gap of 0.66 eV without spin–orbit coupling.", "Within 0.3 eV of their top, the valence bands have maxima at a point near k = (0.5, 0, −0.09) (2 valleys) and at the zone-boundary point k = (0, 1, 0) (one valley, 0.22 eV lower). Here k is in the reciprocal axes of the conventional cell. Valleys with a barrier of under 15 meV between them count as one. Where two bands cross, the interpolation can make the crossing look like a valley.", "The sums count the calculated bands' states within 1.2 eV of the band edges, with BoltzTraP2's limit on the Fermi function's argument (fd._FD_XMAX) set to 60. For the second set, our script finds the mean squared velocity at each energy in bins of 0.005 meV, on up to eight randomly shifted k-meshes.", "BoltzTraP2 interpolated the bands from 623 k-points that symmetry leaves distinct, and misses further points near the edges by about 1 meV. As a check, the sums were repeated with those further points in the interpolation, with other random shifts. That changes the given tables of Seebeck coefficients and conductivities by 1% or less, with a coefficient's size taken as at least 86 μV/K and at most 500.", "The values without an axis are for grains of all orientations side by side. In so low a symmetry the axes are the conductivity's principal ones, which are found anew at each doping and temperature. It can conduct under 5% as well along the third as it does at best, so the coefficient there is of little use, and a few carriers of the other sign can set it.", "The remaining notes are on the crystal's structure and ground state.", "Another structure of this formula, one from Alexandria in space group Cmc2_1, lies 55 meV per atom below the crystal."]}, "run_times": {"this_property": ["r²SCAN single point, 2 runs (4 atoms): 7 s (90 k-points) and 12 s (320 k-points) on 4 vCPUs (AMD EPYC).", "r²SCAN single point with band energies, 4 runs (4 atoms, 189 k-points): from 8 s (bands at 30 k-points) to 20 s (bands at 304 k-points) on 4 vCPUs (AMD EPYC), summing to 49 s.", "r²SCAN+SOC single point with band energies, 3 runs (4 atoms, 168 k-points): from 15 s (bands at 103 k-points) to 27 s (bands at 266 k-points) on 16 vCPUs (Intel Xeon), summing to 64 s.", "BoltzTraP2, band interpolation and Boltzmann transport, 2 runs (4 atoms, 10 bands): 23 s (623 irreducible k-points) and 27 s (659 irreducible k-points) on 4 vCPUs (AMD EPYC).", "BoltzTraP2, band interpolation and search for valleys (4 atoms, 10 bands, 623 irreducible k-points): 9 s on 4 vCPUs (AMD EPYC).", "Together these used 26 vCPU-minutes."]}}